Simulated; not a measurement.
{"formula": "Pd8Pt2Ga", "space_group": "C2/m", "property": "orbital make-up of the electronic states", "method": {"name": "r²SCAN, with Löwdin's projections of the states", "program": "our DFT code", "known_error": "In our tests on 61 crystals, our DFT code and VASP agreed within 0.05 eV on a centre and 1 point on a share nine times in ten, but another choice of orbitals often changes a share by 10 to 60% of itself, and typically moves a centre by 0.1 eV, or by 0.3 for an early metal's d and 0.7 for a metal's p."}, "notes": ["Our DFT code projects the states on free atoms' orbitals, made orthogonal by Löwdin's method, and our own script averages over energy, so counts and shares are approximate.", "A shell's centre is the mean energy of the middle 80% of its filled states, over all its element's atoms, and its marks are the means around their 10% and 90% points. Its count includes its share of the bonds, so a formally empty shell has one too.", "Energies are from the Fermi level, and states are counted down to −12 eV, or −17 for Ga 4s and Ga 4p. A shell may have gaps between its marks, so its centre is a mean and needn't be a level. Weight in a distant band can pull a mark far out, and the centre too.", "Densities of states are of both spins, and are converged to about 5%, except beside narrow peaks and in dips. Those at the Fermi level are averaged over about 0.1 eV, so beside a steep edge they take in its tail.", "The rest of the states lies in shells that aren't named, such as most elements' outer s, or in no orbital, as between the atoms. Most metals' empty p shells aren't projected on, so their neighbours' counts and shares take in part of that weight.", "These states are calculated without spin–orbit coupling, which would split Pt 5d."], "values": {"filled_shells": {"Pd 4d": {"electrons_per_atom": 9.3, "centre_eV": -2.67, "lower_mark_eV": -4.9, "upper_mark_eV": -0.6}, "Pt 5d": {"electrons_per_atom": 9.0, "centre_eV": -2.96, "lower_mark_eV": -5.2, "upper_mark_eV": -0.5}, "Ga 4s": {"electrons_per_atom": 1.1, "centre_eV": -7.03, "lower_mark_eV": -8.4, "upper_mark_eV": -2.0}, "Ga 4p": {"electrons_per_atom": 2.0, "centre_eV": -3.89, "lower_mark_eV": -5.6, "upper_mark_eV": -1.3}}, "states_at_the_fermi_level_per_eV_per_atom": 1.26, "mean_states_per_eV_per_atom_in_ranges_from_the_fermi_level": {"−1.5 to 0 eV": 1.57, "−0.3 to 0 eV": 1.58, "0 to 0.3 eV": 0.84, "0 to 1.5 eV": 0.42}, "shares_at_the_fermi_level_percent": {"Pd 4d": 70, "Pt 5d": 24, "Ga 4p": 1, "Ga 4s": 1, "the rest": 4}, "states_at_the_fermi_level_per_eV_per_atom_of_its_element": {"Pd 4d": 1.21, "Pt 5d": 1.65, "Ga 4s": 0.085, "Ga 4p": 0.15}}, "structure": {"cell": {"a": 14.055, "b": 3.919, "c": 6.141, "beta": 105.14}, "sites": [["Pd", "4i", 0.0893, 0, 0.4444], ["Pd", "4i", 0.1802, 0, 0.9077], ["Pd", "4i", 0.366, 0, 0.8251], ["Pd", "4i", 0.4557, 0, 0.2699], ["Pt", "4i", 0.2751, 0, 0.3679], ["Ga", "2a", 0, 0, 0]], "relaxed_in": "r²SCAN", "starting_structure": "a calculated one from the Alexandria database"}, "ground_state": {"method": "r²SCAN", "program": "our DFT code", "energy_above_hull_meV_per_atom": 10, "magnetic_order": "none"}, "notes_on_the_results": {"notes": ["Within 1.5 eV of the Fermi level the density of states, per eV and atom and averaged over about 0.1 eV, is highest (1.76) at −1.45 eV. Within 1.5 eV of the Fermi level it is lowest (0.25) at +0.95 eV."]}, "run_times": {"this_property": ["Our DFT code, r²SCAN single point with density of states (11 atoms, 600 k-points, 3,564-point k-mesh for the density of states): 92 s on 16 vCPUs (AMD EPYC)."]}}